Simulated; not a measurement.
{"material": "amorphous Si₆₅Al₁₃Y₁₃B₉ oxide", "family": "silicate glasses and oxynitrides", "design": {"base": "Si", "second": "B", "second_percent": 9, "third": "Al", "third_percent": 13, "fourth": "Y", "fourth_percent": 13, "nitrogen": 0}, "nominal_atomic_percent": {"Al": 4.6, "B": 3.19, "O": 64.6, "Si": 23.01, "Y": 4.6}, "method": "One cell of this glass, which learned potentials quenched from the melt and DFT then relaxed. One cell's values scatter about the glass's. Springs kept the hot anions from pairing. So fast a quench leaves more disorder than a real glass has, and the composition may really crystallise or unmix. VASP then calculated the cells in r²SCAN+rVV10 at one k-point, without spin. A cell counts as relaxed if no force is over 0.15 eV/Å. A learned potential proposes how the ions follow a strain or a field, and directions in which it slides are pinned. That can leave one cell's modulus a fifth too high. The moduli are Voigt's averages, an upper bound. Neighbours are counted within 1.32 times the cation's usual distance to its three nearest anions, and their means are over the cations. The mean bond length averages each kind of bond's median. The formation energy is from the elements' crystals and molecules, whose runs had their own cutoff and k-meshes, with no correction. The electrons' responses are plain r²SCAN's. The spectrum is of independent electrons on a finer mesh, with the empty bands raised by HSE06's shift. Tauc's line is fitted where α is 30,000 to 200,000 per cm, and no gap is given where it ends well below the cells' lowest transitions. The index is at 633 nm, from ε∞ in a finite field, with that spectrum's dispersion.", "check_against_measurements": {"summary": "Against measurements on dense films and bulk glasses of oxides and oxynitrides, this method's mean error, and its root-mean-square error in a change, were: density 1% low and 5% (45 cases); Young's modulus 18% low and 21% (29 cases); index 1% high and 3% (34 cases); dielectric constant κ 3% low and 37% (76 cases); Tauc gap 13% low and 23% (31 cases, and 1 with no value). Over amorphous materials of all sorts, they were 1% high and 2% for 50 bond lengths, and 1% high and 13% for 53 coordination numbers. No formation energy or thermal conductivity was compared.", "properties": {"density": {"bar": "met", "least_change_taken_as_resolved": "12%"}, "Young's modulus": {"bar": "missed, with an error in a change of 21% (23% among films), against a bar of 11% and 64% for predicting no change", "least_change_taken_as_resolved": "26%"}, "refractive index": {"bar": "missed, with an error in a change of 4.1% among films, against a bar of 3.5% and 19% for predicting no change", "least_change_taken_as_resolved": "7%"}, "dielectric constant κ": {"bar": "missed, with an error in a change of 37% (45% among films), against a bar of 15% and 90% for predicting no change", "least_change_taken_as_resolved": "57%"}, "Tauc gap": {"bar": "missed, with an error in a change of 23%, against a bar of 9% and 39% for predicting no change", "least_change_taken_as_resolved": "26%"}, "mean bond length": {"bar": "missed, with an error in a change of 2.7% among films, against a bar of 2% and 22% for predicting no change", "least_change_taken_as_resolved": "4%"}, "mean coordination number": {"bar": "missed, with an error in a change of 13% (15% among films), against a bar of 10% and 69% for predicting no change", "least_change_taken_as_resolved": "17%"}}}, "atoms_in_the_cell": {"Al": 5, "B": 3, "O": 64, "Si": 23, "Y": 4}, "density_g_per_cm3": 2.617, "youngs_modulus_gpa": 73.41, "mean_coordination": 4.2, "mean_bond_length_angstrom": 1.766, "formation_energy_ev_per_atom": -3.057, "static_dielectric_constant": 5.559, "refractive_index": 1.546, "tauc_gap_ev": 6.525, "bulk_modulus_gpa": 49.699, "shear_modulus_gpa": 29.275, "electronic_dielectric_constant": 2.359, "hse06_gap_between_levels_at_gamma_ev": 6.145, "failures": [], "structure_from_the_learned_potential": {"cubic_cell_side_angstrom": 11.177, "positions_angstrom": {"Al": [[4.972, 2.075, 4.875], [4.591, 7.298, 9.022], [0.003, 8.513, 6.195], [2.959, 4.751, 0.832], [10.414, 7.598, 3.164]], "B": [[6.419, 8.303, 7.305], [3.739, 9.286, 0.965], [2.476, 2.163, 1.332]], "O": [[0.579, 1.067, 7.999], [7.557, 5.413, 3.876], [1.125, 9.895, 9.282], [6.331, 3.27, 4.888], [2.847, 9.769, 0.046], [0.847, 7.768, 2.59], [5.972, 7.68, 9.943], [5.724, 0.859, 3.915], [2.048, 3.456, 1.673], [5.335, 4.875, 2.916], [9.072, 5.6, 8.086], [9.728, 1.688, 9.382], [1.63, 4.84, 4.417], [5.925, 1.027, 1.227], [7.645, 8.842, 0.562], [7.382, 7.391, 7.119], [3.314, 8.784, 2.15], [9.256, 3.116, 1.257], [1.17, 7.755, 10.942], [0.799, 7.021, 5.784], [2.893, 7.177, 4.121], [2.025, 3.32, 6.524], [3.603, 3.004, 4.331], [5.893, 6.838, 1.21], [8.022, 1.392, 2.819], [5.517, 5.653, 5.54], [0.612, 10.861, 3.763], [9.484, 3.659, 4.24], [9.599, 10.22, 2.412], [10.756, 1.624, 2.346], [9.218, 4.529, 10.31], [9.723, 2.447, 6.808], [4.487, 1.492, 6.401], [3.081, 8.024, 9.237], [8.976, 0.634, 0.448], [1.05, 2.375, 4.189], [2.902, 0.053, 7.908], [5.064, 9.283, 0.643], [4.674, 4.421, 0.47], [11.142, 3.679, 8.599], [10.21, 5.878, 3.401], [3.162, 2.017, 0.216], [7.032, 10.136, 2.683], [7.173, 4.608, 0.883], [0.187, 5.435, 0.864], [7.525, 2.5, 10.496], [0.068, 6.052, 9.414], [3.739, 2.554, 8.768], [9.17, 6.096, 5.681], [0.882, 9.909, 6.688], [10.432, 8.812, 4.549], [6.493, 9.601, 7.613], [7.636, 0.004, 9.427], [2.241, 5.219, 10.44], [2.148, 1.096, 2.137], [9.909, 8.071, 7.286], [5.304, 0.589, 8.76], [2.853, 6.225, 1.698], [3.05, 5.942, 6.392], [8.776, 7.885, 2.639], [5.076, 7.734, 7.216], [7.233, 0.898, 6.913], [9.41, 0.086, 4.895], [4.526, 5.619, 8.292]], "Si": [[8.479, 1.132, 10.168], [4.623, 6.17, 6.738], [1.337, 10.801, 7.931], [6.708, 11.16, 8.065], [8.248, 9.263, 2.045], [0.898, 6.163, 10.82], [2.425, 7.501, 2.577], [6.158, 4.77, 4.31], [2.17, 3.329, 4.946], [2.04, 8.875, 10.137], [0.923, 1.117, 3.167], [6.558, 0.519, 2.604], [9.08, 5.203, 4.364], [8.925, 6.852, 7.067], [4.017, 1.212, 7.868], [6.186, 8.167, 0.294], [10.146, 4.938, 9.063], [10.579, 2.159, 8.075], [9.242, 1.526, 1.769], [8.27, 3.756, 0.127], [5.766, 5.245, 1.389], [10.241, 10.338, 3.952], [2.027, 6.287, 5.134]], "Y": [[8.348, 1.862, 5.315], [5.111, 2.037, 10.729], [0.001, 4.106, 2.557], [2.483, 4.264, 8.338]]}}, "structure_relaxed_by_dft": {"cubic_cell_side_angstrom": 11.164, "positions_angstrom": {"Al": [[4.96, 2.07, 4.854], [4.585, 7.288, 9.009], [11.157, 8.506, 6.198], [2.95, 4.757, 0.825], [10.412, 7.585, 3.166]], "B": [[6.402, 8.297, 7.283], [3.741, 9.287, 0.96], [2.483, 2.158, 1.33]], "O": [[0.587, 1.08, 7.995], [7.557, 5.407, 3.877], [1.113, 9.889, 9.271], [6.332, 3.247, 4.868], [2.839, 9.775, 0.048], [0.853, 7.779, 2.593], [5.976, 7.665, 9.917], [5.662, 0.845, 3.871], [2.051, 3.455, 1.664], [5.334, 4.868, 2.906], [9.032, 5.596, 8.09], [9.731, 1.688, 9.389], [1.616, 4.836, 4.415], [5.944, 1.01, 1.19], [7.651, 8.835, 0.551], [7.359, 7.382, 7.088], [3.329, 8.784, 2.152], [9.236, 3.094, 1.267], [1.171, 7.757, 10.938], [0.801, 7.018, 5.799], [2.893, 7.169, 4.123], [1.999, 3.309, 6.525], [3.6, 3.027, 4.337], [5.892, 6.841, 1.207], [8.001, 1.374, 2.826], [5.508, 5.617, 5.538], [0.623, 10.831, 3.765], [9.482, 3.648, 4.236], [9.589, 10.208, 2.417], [10.743, 1.606, 2.35], [9.206, 4.524, 10.309], [9.702, 2.468, 6.82], [4.476, 1.476, 6.374], [3.08, 8.021, 9.232], [8.962, 0.616, 0.453], [1.052, 2.366, 4.185], [2.9, 0.046, 7.903], [5.065, 9.277, 0.617], [4.663, 4.432, 0.457], [11.128, 3.691, 8.601], [10.213, 5.869, 3.407], [3.176, 2.005, 0.215], [7.021, 10.111, 2.678], [7.163, 4.605, 0.884], [0.177, 5.437, 0.872], [7.52, 2.492, 10.481], [0.044, 6.071, 9.411], [3.739, 2.551, 8.745], [9.169, 6.085, 5.685], [0.871, 9.907, 6.677], [10.414, 8.792, 4.552], [6.475, 9.589, 7.604], [7.641, 11.16, 9.402], [2.225, 5.224, 10.424], [2.149, 1.09, 2.136], [9.889, 8.066, 7.289], [5.306, 0.59, 8.737], [2.859, 6.231, 1.69], [3.047, 5.919, 6.385], [8.775, 7.868, 2.634], [5.057, 7.723, 7.198], [7.224, 0.893, 6.887], [9.416, 0.094, 4.896], [4.531, 5.608, 8.286]], "Si": [[8.474, 1.122, 10.159], [4.619, 6.152, 6.729], [1.331, 10.795, 7.923], [6.707, 11.143, 8.046], [8.243, 9.245, 2.04], [0.883, 6.17, 10.812], [2.432, 7.505, 2.578], [6.158, 4.754, 4.299], [2.158, 3.331, 4.947], [2.035, 8.877, 10.129], [0.927, 1.103, 3.168], [6.538, 0.508, 2.588], [9.08, 5.196, 4.367], [8.902, 6.847, 7.066], [4.014, 1.206, 7.847], [6.189, 8.162, 0.28], [10.121, 4.944, 9.059], [10.571, 2.17, 8.079], [9.227, 1.504, 1.778], [8.26, 3.746, 0.136], [5.755, 5.248, 1.38], [10.236, 10.318, 3.957], [2.021, 6.281, 5.133]], "Y": [[8.35, 1.873, 5.316], [5.112, 2.033, 10.695], [11.163, 4.093, 2.555], [2.475, 4.253, 8.333]]}}, "run_times": ["melt and quench on the learned potential PET-MAD-S 1.6 (with VASP's single points, to correct its pressure), 6 runs (96 to 104 atoms): 5,121 to 7,054 s each on 4 vCPUs (AMD EPYC).", "r²SCAN+rVV10 relaxation in VASP, 6 runs (96 to 104 atoms): 228 to 559 s each on 16 vCPUs (AMD EPYC, Intel Xeon).", "r²SCAN response to a field in VASP, 4 runs (96 to 99 atoms): 1,612 to 2,522 s each on 16 vCPUs (AMD EPYC).", "r²SCAN response to a field in VASP (again, by damped steps, as the Born charges had missed their sum rule), 2 runs (99 atoms): 999 to 2,703 s each on 16 vCPUs (AMD EPYC, Intel Xeon).", "r²SCAN+rVV10 force constants in VASP, 4 runs (96 to 99 atoms): 440 to 661 s each on 16 vCPUs (AMD EPYC, Intel Xeon).", "r²SCAN+rVV10 elastic constants in VASP, 6 runs (96 to 104 atoms): 735 to 1,095 s each on 16 vCPUs (AMD EPYC, Intel Xeon).", "HSE06 levels in VASP, 4 runs (96 to 99 atoms): 130 to 256 s each on 16 vCPUs (AMD EPYC, Intel Xeon).", "r²SCAN optical spectrum in VASP, 4 runs (96 to 99 atoms): 366 to 680 s each on 16 vCPUs (AMD EPYC, Intel Xeon)."]}